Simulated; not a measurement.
{"formula": "B4C", "space_group": "Cm", "property": "the elastic constants, and the bulk, shear and Young's moduli", "method": {"name": "small strains, starting from the crystal as relaxed in PBE", "program": "our DFT code", "run_in": "PBE", "as_run": ["Our DFT code strained the relaxed crystal, in PBE."], "by_quantity": ["elastic constant C₁₁, elastic constant C₁₂, elastic constant C₁₃, elastic constant C₃₃, elastic constant C₄₄, elastic constant C₆₆: PBE; in the model cell's axes, which needn't be the real crystal's"], "in_general": "The cell is strained slightly along each independent direction, its atoms are relaxed, and the elastic constants are read from the stresses, in the ground state's own method and magnetic order. The moduli are Hill's means for a dense polycrystal at 0 K. They say how a perfect crystal gives at first, and nothing of when it yields or breaks. Our DFT code, VASP or ABINIT gives the forces and stresses, and our own scripts fit the constants to them. Outside our DFT code they also relax the atoms, and they correct VASP's stress for its cutoff.", "caveats": ["Real boron carbide has mostly B₁₁C icosahedra and C–B–C chains, and is rhombohedral because the C takes different places in different icosahedra. In this ordered monoclinic model it always takes the same."]}, "notes": ["Our DFT code strained the relaxed crystal, in PBE."], "structure": {"cell": {"a": 8.776, "b": 5.605, "c": 5.055, "beta": 118.82}, "sites": [["B", "2a", 0, 0, 0], ["B", "2a", 0.1851, 0, 0.6568], ["B", "2a", 0.3831, 0, 0.6309], ["B", "2a", 0.6936, 0, 0.8079], ["B", "4b", 0.0247, 0.1624, 0.324], ["B", "4b", 0.1325, 0.2566, 0.1183], ["B", "4b", 0.2507, 0.2542, 0.5139], ["B", "4b", 0.3564, 0.161, 0.3038], ["C", "2a", 0.1964, 0, 0.9943], ["C", "2a", 0.5724, 0, 0.9232], ["C", "2a", 0.8178, 0, 0.7005]], "relaxed_in": "PBE", "starting_structure": "a calculated one from the Materials Project"}, "values": {"bulk_modulus_in_GPa": 238, "shear_modulus_in_GPa": 199, "Young's_modulus_in_GPa": 466}, "notes_on_the_results": {"notes": ["Elastic constants in GPa (atoms relaxed under strains of about 1%, x along a and y in the plane of a and b): C₁₁ = 497, C₁₂ = 98.8, C₁₃ = 92.8, C₂₂ = 541, C₂₃ = 89.2, C₃₃ = 549, C₄₄ = 202, C₅₅ = 192, C₆₆ = 185, C₁₅ = −32.9, C₂₅ = 49.6, C₃₅ = 35.0, C₄₆ = 34.8.", "A polycrystal, by Hill's mean: bulk modulus 238 GPa, shear modulus 199 GPa, Young's modulus 466 GPa, Poisson's ratio 0.17."]}, "run_times": {"this_calculation": ["Our DFT code, PBE relaxation in a fixed cell for the elastic constants, 9 runs (15 atoms, 180 k-points): from 5 s (5 steps) to 19 s (6 steps) on 16 vCPUs, summing to 95 s."]}}